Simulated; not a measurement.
{"formula": "TlZrS2Cl", "space_group": "P2_1/m", "property": "band gap", "method": {"name": "HSE06, without phonons or spin–orbit coupling, but for the values that name the coupling", "program": "dft", "known_error": "In our tests on 150 semiconductors to which it gave 1 to 4 eV, HSE06 missed the measured gap by 0.3 eV on average, and was up to about 1 eV too narrow in ionic ones."}, "notes": ["The change that spin–orbit coupling makes to the gap is from HSE06 made self-consistent with it.", "In our tests on five halides of Tl or Pb, HSE06's gap with the coupling was 0.4 to 1.0 eV narrower than the measured one.", "Coordinates of k are in the reciprocal axes of the conventional cell."], "values": {"band_gap_eV": 1.87, "gap_type": "direct", "valence_top_at": "zone-boundary point k = (0.5, 0, −0.5)", "conduction_bottom_at": "zone-boundary point k = (0.5, 0, −0.5)", "least_direct_gap_eV": 1.87, "band_gap_with_spin_orbit_eV": 1.86, "least_direct_gap_with_spin_orbit_eV": 1.86}, "structure": {"cell": {"a": 8.353, "b": 3.716, "c": 8.803, "beta": 107.76}, "sites": [["Tl", "2e", 0.1986, 0.25, 0.2618], ["Zr", "2e", 0.6845, 0.25, 0.1467], ["S", "2e", 0.1239, 0.25, 0.8834], ["S", "2e", 0.5324, 0.25, 0.8421], ["Cl", "2e", 0.7876, 0.25, 0.4401]], "relaxed_in": "r²SCAN+rVV10", "starting_structure": "a calculated one from the Alexandria database"}, "ground_state": {"method": "r²SCAN+rVV10", "program": "dft", "energy_above_hull_meV_per_atom": 5, "band_gap_eV": 1.41, "band_gap_with_spin_orbit_eV": 1.4, "magnetic_order": "none"}, "run_times": {"this_property": ["HSE06 single point with band energies, 2 runs (10 atoms): 13 s (18 k-points, bands at 1 k-point) and 22 s (70 k-points, bands at 3 k-points) on 16 vCPUs (Intel Xeon).", "HSE06+SOC single point with band energies (10 atoms, 18 k-points, bands at 1 k-point): 67 s on 16 vCPUs (Intel Xeon).", "Together these used 27 vCPU-minutes."]}}